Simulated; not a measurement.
{"material": "amorphous TiO₂ on InAlAs₂", "family": "amorphous insulators on silicon, germanium and other cubic channels", "design": {"channel": "InAlAs2", "host": "Ti", "guest": null, "share": 0.1, "nitrogen": 0}, "what": "one periodic stack of amorphous TiO₂ and InAlAs₂(001), with two interfaces", "formula": "Al24In24Ti48As40O108", "method": "A stack is periodic, with two abrupt interfaces on InAlAs₂(001), and has no native oxide, interlayer, hydrogen or fixed charge. Both of the channel's faces end in Al and In. The insulator has just enough extra anions to take the electrons of the faces' cut bonds. The channel is an unstrained, ordered cell of eight atoms, and not a random alloy. The insulator was melted and quenched between the faces by the learned potential PET-MAD, with every mass set to 25 u, under restraints that keep the channel whole, its back bonds free of anions, the anions apart and the film unpolarised. Then r²SCAN relaxed it for up to about eight steps at one k-point, with the channel's inner planes held, and lined up the two sides by the potentials at their atoms. The insulator's edges are medians over 6 cells of the glass alone, which PET-MAD quenched and r²SCAN relaxed. They are from PBE0 with 1/ε∞ of exact exchange, in one snapshot of PET-MAD's zero-point and 300 K vibrations. The channel's edges are HSE06's at r²SCAN's lattice, with the valence edge raised as spin–orbit coupling raises r²SCAN's. The code is our DFT code, but for the channel's lattice and spin–orbit shift and the glass's ε∞, which are VASP's.", "check_against_measurements": {"summary": "This method failed its check, against internal photoemission from one group on 12 channels and photoemission from seven groups on silicon. Between channels, a change in the insulator's conduction edge over the channel's valence edge was 0.68 eV off (root mean square), where 0.5 was allowed and predicting no change gives 0.70. A change of insulator was 0.69 eV off for electrons, against 0.64, and 0.87 for holes, against 0.92. Without silica, both were about twice as far off as predicting no change. Against internal photoemission, the conduction edges of insulators other than silica lay 0.5 eV too low on silicon, on average, and 0.5 eV too high on germanium. Barriers for holes were 0.7 eV too high on average, and Al₂O₃'s and HfO₂'s on silicon 0.9 to 2.3 eV too high. Nine of the alloy channels weren't compared, SiGe among them. The channel's gap, which the barrier for electrons subtracts, is unchecked, as are the density, the permittivity and the bonds.", "properties": {}}, "caveats": ["The potential feels no long-range field, and it sets where the ions near the interface end up, and so the interface's dipole. Melting eight pairs again in r²SCAN moved their mean barriers by up to 0.7 eV, and the standard errors leave that out.", "A stack has a gap if r²SCAN gives it over 0.3 eV at its one k-point. The others are averaged in, and the mean is unsound if they are the majority.", "By our own rule, a cell is partly crystallised if its cations' strongest Bragg peak is over half a perfect crystal's. Glassy ones have 0.15 to 0.4 of it, and some lie between.", "The hybrid's gaps of these glasses can miss those of real films by about 2 eV either way. Silica's is 9.9 eV against a measured 8.9 (Afanas'ev and Stesmans, 2000)."], "this_stack": {"electron_barrier_ev": 0.278, "hole_barrier_ev": 3.022, "r2scan_gap_at_one_k_point_ev": 0.915}, "mean_of_all_stacks": {"electron_barrier_ev": 0.323, "hole_barrier_ev": 2.976, "percent_with_a_gap": 100.0}, "partly_crystallised": false, "strongest_bragg_peak_of_the_cations": 0.217, "mean_atom_of_the_channel_faces": {"bonds_to_insulator_anions": 2.438, "bonds_to_insulator_cations": 0.5, "bonds_along_the_face": 0.0, "share_with_under_four_bonds": 0.0}, "largest_force_left_ev_angstrom": 0.035, "quench_ps": 14.1, "structure_from_learned_potential": {"lattice_angstrom": [[11.771, 0.0, 0.0], [0.0, 11.771, 0.0], [0.0, 0.0, 32.321]], "sites_fractional": [["Al", 0.0396, 0.9982, 0.4706], ["In", 0.2164, 0.223, 0.4412], ["Al", 0.0095, 0.487, 0.4552], ["In", 0.1966, 0.7446, 0.4628], ["Al", 0.5243, 0.0308, 0.4586], ["In", 0.7415, 0.2535, 0.4384], ["Al", 0.5006, 0.5144, 0.4608], ["In", 0.7202, 0.7295, 0.4478], ["As", 0.1077, 0.3757, 0.4017], ["As", 0.3866, 0.1196, 0.4092], ["As", 0.105, 0.8821, 0.4086], ["As", 0.3772, 0.6414, 0.4175], ["As", 0.5953, 0.3887, 0.4065], ["As", 0.8975, 0.1209, 0.4117], ["As", 0.6051, 0.8828, 0.4099], ["As", 0.8892, 0.628, 0.4109], ["Al", 0.9925, 0.2447, 0.3622], ["In", 0.2493, 0.9953, 0.3636], ["Al", 0.9966, 0.752, 0.364], ["In", 0.2583, 0.5081, 0.3664], ["Al", 0.4957, 0.2501, 0.3634], ["In", 0.7551, 0.0026, 0.3659], ["Al", 0.4936, 0.7501, 0.3661], ["In", 0.7514, 0.5032, 0.3649], ["As", 0.1142, 0.125, 0.3187], ["As", 0.3858, 0.375, 0.3187], ["As", 0.1142, 0.625, 0.3187], ["As", 0.3858, 0.875, 0.3187], ["As", 0.6142, 0.125, 0.3187], ["As", 0.8858, 0.375, 0.3187], ["As", 0.6142, 0.625, 0.3187], ["As", 0.8858, 0.875, 0.3187], ["Al", 0.0, 0.0, 0.2731], ["In", 0.25, 0.25, 0.2731], ["Al", 0.0, 0.5, 0.2731], ["In", 0.25, 0.75, 0.2731], ["Al", 0.5, 0.0, 0.2731], ["In", 0.75, 0.25, 0.2731], ["Al", 0.5, 0.5, 0.2731], ["In", 0.75, 0.75, 0.2731], ["As", 0.1142, 0.375, 0.2276], ["As", 0.3858, 0.125, 0.2276], ["As", 0.1142, 0.875, 0.2276], ["As", 0.3858, 0.625, 0.2276], ["As", 0.6142, 0.375, 0.2276], ["As", 0.8858, 0.125, 0.2276], ["As", 0.6142, 0.875, 0.2276], ["As", 0.8858, 0.625, 0.2276], ["Al", 0.0, 0.25, 0.1821], ["In", 0.25, 0.0, 0.1821], ["Al", 0.0, 0.75, 0.1821], ["In", 0.25, 0.5, 0.1821], ["Al", 0.5, 0.25, 0.1821], ["In", 0.75, 0.0, 0.1821], ["Al", 0.5, 0.75, 0.1821], ["In", 0.75, 0.5, 0.1821], ["As", 0.1142, 0.125, 0.1366], ["As", 0.3858, 0.375, 0.1366], ["As", 0.1142, 0.625, 0.1366], ["As", 0.3858, 0.875, 0.1366], ["As", 0.6142, 0.125, 0.1366], ["As", 0.8858, 0.375, 0.1366], ["As", 0.6142, 0.625, 0.1366], ["As", 0.8858, 0.875, 0.1366], ["Al", 0.0106, 0.9979, 0.0901], ["In", 0.2594, 0.2351, 0.0881], ["Al", 0.0012, 0.4984, 0.0912], ["In", 0.2491, 0.7493, 0.0898], ["Al", 0.4916, 0.0105, 0.0925], ["In", 0.7455, 0.2556, 0.0876], ["Al", 0.5061, 0.4927, 0.0895], ["In", 0.7574, 0.7405, 0.0917], ["As", 0.1128, 0.3676, 0.0464], ["As", 0.399, 0.1242, 0.0384], ["As", 0.1222, 0.8774, 0.0414], ["As", 0.3902, 0.6195, 0.0467], ["As", 0.61, 0.3719, 0.0363], ["As", 0.9029, 0.1356, 0.0459], ["As", 0.6127, 0.8787, 0.0577], ["As", 0.8926, 0.6197, 0.0442], ["Al", 0.9863, 0.2746, 0.9953], ["In", 0.2994, 0.9577, 0.9963], ["Al", 0.9839, 0.7668, 0.9983], ["In", 0.259, 0.4786, 0.0049], ["Al", 0.4931, 0.2733, 0.9729], ["In", 0.7699, 0.9863, 0.0181], ["Al", 0.5168, 0.7506, 0.008], ["In", 0.7636, 0.4943, 0.9957], ["O", 0.3331, 0.2597, 0.642], ["O", 0.0436, 0.5876, 0.5718], ["O", 0.8315, 0.7173, 0.9284], ["Ti", 0.9399, 0.3538, 0.8045], ["O", 0.9413, 0.3012, 0.8581], ["O", 0.8586, 0.501, 0.6219], ["O", 0.444, 0.5131, 0.6402], ["Ti", 0.4105, 0.4845, 0.9303], ["Ti", 0.2874, 0.3903, 0.7511], ["O", 0.9683, 0.1067, 0.6509], ["O", 0.9093, 0.3282, 0.6746], ["Ti", 0.3515, 0.3294, 0.5264], ["Ti", 0.7995, 0.1508, 0.866], ["O", 0.6063, 0.2516, 0.5785], ["Ti", 0.4247, 0.5152, 0.5815], ["O", 0.3366, 0.0674, 0.7038], ["O", 0.3075, 0.65, 0.703], ["O", 0.156, 0.4751, 0.7398], ["O", 0.8635, 0.9505, 0.5785], ["O", 0.4577, 0.2272, 0.5136], ["O", 0.9383, 0.233, 0.5207], ["O", 0.6243, 0.8221, 0.7309], ["Ti", 0.8623, 0.1023, 0.5513], ["Ti", 0.2891, 0.9862, 0.8905], ["O", 0.9607, 0.4933, 0.713], ["O", 0.3052, 0.3255, 0.8011], ["O", 0.62, 0.2878, 0.7494], ["Ti", 0.994, 0.8853, 0.5431], ["Ti", 0.4771, 0.9553, 0.5607], ["Ti", 0.075, 0.0131, 0.6202], ["O", 0.621, 0.1382, 0.466], ["O", 0.8251, 0.8973, 0.7022], ["O", 0.2338, 0.0075, 0.9396], ["O", 0.6118, 0.8903, 0.5761], ["O", 0.1568, 0.7053, 0.7798], ["Ti", 0.9184, 0.0165, 0.6991], ["O", 0.7392, 0.6914, 0.5844], ["O", 0.6773, 0.0675, 0.8828], ["O", 0.5573, 0.5589, 0.5606], ["O", 0.2122, 0.479, 0.6422], ["O", 0.1164, 0.278, 0.6576], ["O", 0.4421, 0.7169, 0.8629], ["O", 0.8115, 0.5232, 0.5375], ["O", 0.6928, 0.9668, 0.9601], ["O", 0.5232, 0.2402, 0.8267], ["Ti", 0.176, 0.6689, 0.9215], ["O", 0.48, 0.9767, 0.5059], ["O", 0.3471, 0.8717, 0.5704], ["Ti", 0.252, 0.1783, 0.6771], ["O", 0.2512, 0.4629, 0.5592], ["Ti", 0.9177, 0.6247, 0.8976], ["O", 0.7769, 0.6208, 0.6933], ["O", 0.8332, 0.6129, 0.852], ["O", 0.7189, 0.3153, 0.505], ["Ti", 0.9204, 0.9724, 0.801], ["Ti", 0.4532, 0.7744, 0.9165], ["O", 0.0712, 0.6998, 0.9621], ["Ti", 0.1037, 0.2163, 0.5338], ["Ti", 0.3622, 0.5995, 0.8437], ["O", 0.9116, 0.0557, 0.8488], ["Ti", 0.6707, 0.6733, 0.7291], ["O", 0.4395, 0.9464, 0.9002], ["O", 0.9033, 0.6668, 0.766], ["O", 0.8801, 0.3654, 0.9776], ["O", 0.3752, 0.0823, 0.7873], ["Ti", 0.4108, 0.9976, 0.7443], ["O", 0.4706, 0.623, 0.9396], ["O", 0.0416, 0.7156, 0.8818], ["O", 0.3108, 0.1297, 0.8678], ["O", 0.4172, 0.4545, 0.4998], ["O", 0.2166, 0.2729, 0.7238], ["O", 0.7178, 0.0901, 0.5369], ["Ti", 0.8691, 0.3793, 0.5129], ["O", 0.6849, 0.6105, 0.7793], ["O", 0.9989, 0.8489, 0.8131], ["O", 0.0242, 0.4381, 0.51], ["Ti", 0.8961, 0.6206, 0.5882], ["O", 0.0574, 0.3237, 0.5856], ["O", 0.2072, 0.8906, 0.8514], ["Ti", 0.7076, 0.9486, 0.7359], ["O", 0.1136, 0.5894, 0.4723], ["O", 0.1931, 0.7249, 0.635], ["Ti", 0.5269, 0.467, 0.6877], ["Ti", 0.8223, 0.4803, 0.6757], ["O", 0.2, 0.0676, 0.6386], ["O", 0.7066, 0.766, 0.5128], ["O", 0.8604, 0.8483, 0.9904], ["Ti", 0.4891, 0.2222, 0.6117], ["Ti", 0.2035, 0.3424, 0.6081], ["Ti", 0.376, 0.1999, 0.8242], ["O", 0.9133, 0.7598, 0.5437], ["O", 0.4579, 0.0824, 0.592], ["O", 0.7792, 0.27, 0.9071], ["Ti", 0.3004, 0.707, 0.7544], ["O", 0.2547, 0.5397, 0.9424], ["O", 0.2813, 0.7741, 0.9224], ["O", 0.5281, 0.1407, 0.9491], ["Ti", 0.1228, 0.7745, 0.8356], ["O", 0.6749, 0.4209, 0.6787], ["Ti", 0.0558, 0.3597, 0.7119], ["Ti", 0.6329, 0.1806, 0.7105], ["Ti", 0.6509, 0.3098, 0.8058], ["Ti", 0.9589, 0.2552, 0.6288], ["O", 0.031, 0.2546, 0.9434], ["Ti", 0.2399, 0.7697, 0.5783], ["O", 0.0624, 0.6958, 0.705], ["O", 0.9742, 0.0318, 0.7503], ["O", 0.4169, 0.4049, 0.7207], ["O", 0.9323, 0.7185, 0.6292], ["O", 0.3621, 0.8497, 0.7529], ["O", 0.6505, 0.4178, 0.849], ["Ti", 0.6824, 0.6106, 0.5338], ["O", 0.0337, 0.9198, 0.6691], ["O", 0.1014, 0.8706, 0.5891], ["O", 0.0493, 0.0893, 0.5682], ["O", 0.557, 0.2146, 0.6634], ["O", 0.3462, 0.65, 0.5948], ["O", 0.8744, 0.4052, 0.4585], ["O", 0.5662, 0.045, 0.7321], ["O", 0.7688, 0.1014, 0.7083], ["Ti", 0.6777, 0.3932, 0.9029], ["O", 0.7548, 0.2001, 0.8159], ["O", 0.0024, 0.289, 0.7564], ["O", 0.6496, 0.704, 0.9879], ["O", 0.923, 0.9959, 0.5055], ["O", 0.215, 0.3071, 0.4979], ["Ti", 0.6186, 0.2088, 0.5235], ["O", 0.2211, 0.6414, 0.8583], ["O", 0.798, 0.407, 0.7897], ["O", 0.1189, 0.1205, 0.4837], ["O", 0.4203, 0.3581, 0.582], ["O", 0.2397, 0.2338, 0.5668], ["Ti", 0.726, 0.7996, 0.9541], ["Ti", 0.0344, 0.6031, 0.7499], ["O", 0.1013, 0.8801, 0.5005], ["Ti", 0.1346, 0.5432, 0.5314], ["O", 0.373, 0.367, 0.9727], ["O", 0.5474, 0.3751, 0.9335], ["O", 0.8493, 0.2108, 0.5935], ["O", 0.9905, 0.497, 0.8011], ["O", 0.2154, 0.6945, 0.5296], ["Ti", 0.7513, 0.8348, 0.5627], ["Ti", 0.582, 0.0149, 0.9229], ["O", 0.3943, 0.473, 0.8752], ["O", 0.5454, 0.6034, 0.709], ["O", 0.4339, 0.8394, 0.9768], ["O", 0.6227, 0.5881, 0.4788], ["Ti", 0.2933, 0.6018, 0.6501], ["O", 0.6056, 0.8223, 0.9158], ["O", 0.3624, 0.5927, 0.7858], ["Ti", 0.0521, 0.7679, 0.6577], ["Ti", 0.8232, 0.5678, 0.7997], ["Ti", 0.9342, 0.3487, 0.9181], ["O", 0.7727, 0.9443, 0.786], ["O", 0.7624, 0.4977, 0.9276], ["O", 0.9928, 0.4915, 0.911]]}, "structure_after_r2scan": {"lattice_angstrom": [[11.771, 0.0, 0.0], [0.0, 11.771, 0.0], [0.0, 0.0, 32.321]], "sites_fractional": [["Al", 0.0418, 0.9868, 0.47], ["In", 0.215, 0.2155, 0.4393], ["Al", 0.0077, 0.4834, 0.4559], ["In", 0.2006, 0.7357, 0.4624], ["Al", 0.5256, 0.0253, 0.4595], ["In", 0.7439, 0.2509, 0.4388], ["Al", 0.5022, 0.5111, 0.4663], ["In", 0.722, 0.726, 0.4495], ["As", 0.1068, 0.3724, 0.4025], ["As", 0.3888, 0.116, 0.4099], ["As", 0.108, 0.8744, 0.4083], ["As", 0.3796, 0.6351, 0.4201], ["As", 0.5933, 0.3856, 0.4099], ["As", 0.8987, 0.1172, 0.4125], ["As", 0.6062, 0.878, 0.4112], ["As", 0.8887, 0.6255, 0.412], ["Al", 0.991, 0.243, 0.3621], ["In", 0.2489, 0.9944, 0.3634], ["Al", 0.9951, 0.7495, 0.3636], ["In", 0.2573, 0.5059, 0.3666], ["Al", 0.4956, 0.2497, 0.3638], ["In", 0.7545, 0.0009, 0.366], ["Al", 0.4934, 0.7479, 0.3664], ["In", 0.7486, 0.501, 0.3656], ["As", 0.1142, 0.125, 0.3187], ["As", 0.3858, 0.375, 0.3187], ["As", 0.1142, 0.625, 0.3187], ["As", 0.3858, 0.875, 0.3187], ["As", 0.6142, 0.125, 0.3187], ["As", 0.8858, 0.375, 0.3187], ["As", 0.6142, 0.625, 0.3187], ["As", 0.8858, 0.875, 0.3187], ["Al", 0.0, 0.0, 0.2731], ["In", 0.25, 0.25, 0.2731], ["Al", 0.0, 0.5, 0.2731], ["In", 0.25, 0.75, 0.2731], ["Al", 0.5, 0.0, 0.2731], ["In", 0.75, 0.25, 0.2731], ["Al", 0.5, 0.5, 0.2731], ["In", 0.75, 0.75, 0.2731], ["As", 0.1142, 0.375, 0.2276], ["As", 0.3858, 0.125, 0.2276], ["As", 0.1142, 0.875, 0.2276], ["As", 0.3858, 0.625, 0.2276], ["As", 0.6142, 0.375, 0.2276], ["As", 0.8858, 0.125, 0.2276], ["As", 0.6142, 0.875, 0.2276], ["As", 0.8858, 0.625, 0.2276], ["Al", 0.0, 0.25, 0.1821], ["In", 0.25, 0.0, 0.1821], ["Al", 0.0, 0.75, 0.1821], ["In", 0.25, 0.5, 0.1821], ["Al", 0.5, 0.25, 0.1821], ["In", 0.75, 0.0, 0.1821], ["Al", 0.5, 0.75, 0.1821], ["In", 0.75, 0.5, 0.1821], ["As", 0.1142, 0.125, 0.1366], ["As", 0.3858, 0.375, 0.1366], ["As", 0.1142, 0.625, 0.1366], ["As", 0.3858, 0.875, 0.1366], ["As", 0.6142, 0.125, 0.1366], ["As", 0.8858, 0.375, 0.1366], ["As", 0.6142, 0.625, 0.1366], ["As", 0.8858, 0.875, 0.1366], ["Al", 0.0106, 0.998, 0.0905], ["In", 0.2618, 0.234, 0.0885], ["Al", 0.0029, 0.4977, 0.091], ["In", 0.2487, 0.7511, 0.0906], ["Al", 0.4981, 0.0045, 0.0912], ["In", 0.7458, 0.2553, 0.089], ["Al", 0.5051, 0.4941, 0.0902], ["In", 0.7563, 0.7425, 0.0916], ["As", 0.1128, 0.3642, 0.0465], ["As", 0.4062, 0.1282, 0.0386], ["As", 0.1268, 0.8818, 0.0417], ["As", 0.389, 0.6204, 0.0477], ["As", 0.6151, 0.3778, 0.038], ["As", 0.8987, 0.1337, 0.0468], ["As", 0.6061, 0.8651, 0.0537], ["As", 0.8993, 0.6254, 0.0449], ["Al", 0.9808, 0.2731, 0.9977], ["In", 0.3085, 0.9586, 0.9977], ["Al", 0.9893, 0.7715, 0.9989], ["In", 0.2564, 0.4829, 0.0065], ["Al", 0.502, 0.288, 0.9771], ["In", 0.7633, 0.9842, 0.0197], ["Al", 0.5159, 0.7214, 0.9988], ["In", 0.7645, 0.5076, 0.9971], ["O", 0.3324, 0.2493, 0.6421], ["O", 0.0487, 0.5754, 0.574], ["O", 0.8462, 0.7138, 0.9309], ["Ti", 0.9314, 0.3455, 0.804], ["O", 0.9302, 0.2943, 0.8584], ["O", 0.8609, 0.4921, 0.6233], ["O", 0.4544, 0.4961, 0.6433], ["Ti", 0.4194, 0.4981, 0.935], ["Ti", 0.2849, 0.3589, 0.7501], ["O", 0.9739, 0.0927, 0.6502], ["O", 0.9124, 0.3155, 0.6747], ["Ti", 0.3449, 0.3142, 0.5283], ["Ti", 0.814, 0.1583, 0.8642], ["O", 0.607, 0.2433, 0.5791], ["Ti", 0.4343, 0.5025, 0.5722], ["O", 0.3436, 0.0567, 0.7014], ["O", 0.3181, 0.6267, 0.7039], ["O", 0.1599, 0.4525, 0.7403], ["O", 0.8722, 0.9412, 0.5792], ["O", 0.4606, 0.2275, 0.5134], ["O", 0.9448, 0.222, 0.5207], ["O", 0.6226, 0.8102, 0.7251], ["Ti", 0.8664, 0.0897, 0.5506], ["Ti", 0.2933, 0.9736, 0.8928], ["O", 0.9665, 0.4816, 0.7129], ["O", 0.3077, 0.3083, 0.8022], ["O", 0.622, 0.2781, 0.7487], ["Ti", 0.002, 0.8726, 0.5433], ["Ti", 0.4846, 0.9473, 0.5627], ["Ti", 0.0799, 0.998, 0.6194], ["O", 0.6237, 0.1325, 0.4676], ["O", 0.8289, 0.8851, 0.6991], ["O", 0.2393, 0.0098, 0.9403], ["O", 0.6186, 0.8833, 0.5791], ["O", 0.1649, 0.6904, 0.7807], ["Ti", 0.9237, 0.0027, 0.6977], ["O", 0.7479, 0.6852, 0.5866], ["O", 0.6895, 0.0788, 0.8835], ["O", 0.5783, 0.5433, 0.5657], ["O", 0.2193, 0.4655, 0.6421], ["O", 0.1186, 0.2656, 0.6583], ["O", 0.4512, 0.7272, 0.8653], ["O", 0.8213, 0.5153, 0.5391], ["O", 0.6926, 0.9687, 0.9596], ["O", 0.5278, 0.2258, 0.827], ["Ti", 0.1852, 0.6808, 0.922], ["O", 0.4871, 0.9754, 0.5084], ["O", 0.3595, 0.8572, 0.5723], ["Ti", 0.252, 0.1634, 0.6758], ["O", 0.2441, 0.446, 0.5591], ["Ti", 0.9239, 0.618, 0.898], ["O", 0.7782, 0.6061, 0.697], ["O", 0.8418, 0.6079, 0.8515], ["O", 0.7239, 0.3063, 0.5075], ["Ti", 0.9194, 0.9618, 0.799], ["Ti", 0.467, 0.7917, 0.9178], ["O", 0.0812, 0.7094, 0.9626], ["Ti", 0.107, 0.2006, 0.5325], ["Ti", 0.3761, 0.6089, 0.8461], ["O", 0.9137, 0.0519, 0.845], ["Ti", 0.665, 0.6597, 0.7289], ["O", 0.4534, 0.9544, 0.9038], ["O", 0.922, 0.6592, 0.7663], ["O", 0.88, 0.3718, 0.9806], ["O", 0.3813, 0.0681, 0.7852], ["Ti", 0.4175, 0.9861, 0.7416], ["O", 0.4785, 0.6368, 0.9499], ["O", 0.0483, 0.7105, 0.8819], ["O", 0.3162, 0.1137, 0.8667], ["O", 0.4241, 0.4649, 0.5114], ["O", 0.2085, 0.2432, 0.7255], ["O", 0.7209, 0.0797, 0.5381], ["Ti", 0.8745, 0.371, 0.5141], ["O", 0.6952, 0.6256, 0.7816], ["O", 0.9998, 0.8414, 0.8129], ["O", 0.0265, 0.4296, 0.5104], ["Ti", 0.9032, 0.6128, 0.5906], ["O", 0.0617, 0.3104, 0.5864], ["O", 0.2087, 0.8858, 0.8508], ["Ti", 0.7099, 0.9345, 0.7323], ["O", 0.1102, 0.5855, 0.4741], ["O", 0.2124, 0.7119, 0.6359], ["Ti", 0.5305, 0.4393, 0.689], ["Ti", 0.8255, 0.4672, 0.6767], ["O", 0.2054, 0.0549, 0.6365], ["O", 0.7133, 0.7608, 0.5148], ["O", 0.8649, 0.8536, 0.9907], ["Ti", 0.4907, 0.2151, 0.6121], ["Ti", 0.2082, 0.3346, 0.6083], ["Ti", 0.3805, 0.1827, 0.8234], ["O", 0.9212, 0.7474, 0.5456], ["O", 0.4604, 0.0731, 0.5942], ["O", 0.7784, 0.2702, 0.9102], ["Ti", 0.3074, 0.6966, 0.7535], ["O", 0.263, 0.5533, 0.9442], ["O", 0.2877, 0.7917, 0.9209], ["O", 0.5413, 0.1603, 0.9504], ["Ti", 0.1272, 0.7683, 0.8349], ["O", 0.683, 0.402, 0.6791], ["Ti", 0.0525, 0.3425, 0.7123], ["Ti", 0.6393, 0.172, 0.7097], ["Ti", 0.6495, 0.3039, 0.806], ["Ti", 0.9637, 0.2433, 0.6285], ["O", 0.0197, 0.2515, 0.9454], ["Ti", 0.2525, 0.7541, 0.5796], ["O", 0.0812, 0.6808, 0.705], ["O", 0.9781, 0.0188, 0.7491], ["O", 0.4131, 0.3756, 0.7205], ["O", 0.9454, 0.7054, 0.6322], ["O", 0.3649, 0.8406, 0.7495], ["O", 0.6492, 0.4077, 0.8497], ["Ti", 0.6933, 0.6028, 0.5359], ["O", 0.0436, 0.9062, 0.6694], ["O", 0.1101, 0.8554, 0.5897], ["O", 0.0553, 0.0757, 0.5676], ["O", 0.5562, 0.2129, 0.6647], ["O", 0.3599, 0.6299, 0.5935], ["O", 0.8735, 0.4004, 0.4603], ["O", 0.5719, 0.0358, 0.7303], ["O", 0.7738, 0.09, 0.707], ["Ti", 0.6822, 0.3931, 0.9039], ["O", 0.7613, 0.2012, 0.814], ["O", 0.9935, 0.2755, 0.7567], ["O", 0.6659, 0.6926, 0.9879], ["O", 0.927, 0.9831, 0.5058], ["O", 0.2165, 0.2983, 0.4966], ["Ti", 0.6222, 0.1994, 0.5235], ["O", 0.2331, 0.6454, 0.8602], ["O", 0.794, 0.4104, 0.7887], ["O", 0.1237, 0.1081, 0.484], ["O", 0.4168, 0.3496, 0.5835], ["O", 0.2451, 0.2216, 0.5654], ["Ti", 0.7374, 0.7967, 0.9551], ["Ti", 0.0467, 0.5879, 0.7496], ["O", 0.1059, 0.8703, 0.5005], ["Ti", 0.1356, 0.5353, 0.5319], ["O", 0.3779, 0.3775, 0.9739], ["O", 0.5589, 0.3931, 0.939], ["O", 0.8551, 0.1972, 0.5936], ["O", 0.9949, 0.4822, 0.8013], ["O", 0.2213, 0.6827, 0.5311], ["Ti", 0.7571, 0.8278, 0.5641], ["Ti", 0.592, 0.0357, 0.9242], ["O", 0.4128, 0.4875, 0.8798], ["O", 0.5464, 0.5684, 0.7166], ["O", 0.4424, 0.8399, 0.9767], ["O", 0.6262, 0.5841, 0.4824], ["Ti", 0.3132, 0.5806, 0.6502], ["O", 0.6198, 0.8082, 0.9162], ["O", 0.3837, 0.6066, 0.7888], ["Ti", 0.0701, 0.7545, 0.658], ["Ti", 0.8309, 0.5679, 0.7987], ["Ti", 0.9269, 0.3533, 0.9223], ["O", 0.7717, 0.9305, 0.7828], ["O", 0.7798, 0.4948, 0.9249], ["O", 0.001, 0.4882, 0.912]]}, "definitions": "The barrier for holes is the channel's valence edge less the insulator's, and that for electrons is the insulator's conduction edge less the channel's. By our own rule, the glass's valence edge passes over one filled level for every 20 anions, which in oxides usually puts it 0.2 to 0.7 eV under the highest, and with nitrogen can put it further. Its conduction edge passes over up to as many empty levels that are spread over fewer than ten atoms.", "run_times": ["r²SCAN and HSE06 on the channel's crystal in our DFT code (8 atoms): 322 s on 16 vCPUs (Intel Xeon).", "melt, quench and vibrations of the glass with PET-MAD, 6 runs (105 atoms): 1,273 to 3,228 s each on 4 vCPUs (AMD EPYC, Intel Xeon).", "r²SCAN relaxation of the glass in our DFT code, 6 runs (105 atoms): 143 to 1,404 s each on 16 vCPUs (AMD EPYC, Intel Xeon).", "levels of the glass in our DFT code, once with HSE06 and twice with dielectric-dependent PBE0, 6 runs (105 atoms): 282 to 732 s each on 16 vCPUs (AMD EPYC).", "melt and quench of the insulator on the channel with PET-MAD, 10 runs (244 atoms): 1,185 to 1,393 s each on 16 vCPUs (AMD EPYC).", "r²SCAN relaxation of the stack in our DFT code, 10 runs (244 atoms): 188 to 841 s each on 16 vCPUs (AMD EPYC, Intel Xeon)."]}